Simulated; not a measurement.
{"series": "Wet etching by HF, with 3 further water molecules: Si(NH₂)₂ in a ring of NH and SiH₂", "what_changes": "the ring's size", "about": "These values are gathered from the members' own records, and the series may have further members that aren't given here. A pair of members is compared in the methods that have both. The methods disagree on it if two put it in opposite orders, each by more than any stated margin, and it's otherwise too close to tell if one is within that margin. Signs are counted likewise. A percentage is null where the mean size is within the margin. Agreement between methods doesn't show that they're right.", "quantities": [{"quantity": "the free-energy barrier at 25 °C, in kJ/mol, as the largest rise from the separate reactants, their complex or an intermediate", "methods_and_checks": ["Each cluster is a free molecule, whose name gives the bond that breaks after a dash, or as atoms 1 and 2 of its SMILES, and one step's rate isn't a film's etch rate. The functionals' values are def2-TZVPD single points by PySCF 2.15.1, in SMD water unless another continuum is named, on B3LYP-D4's structures, which a learned potential proposed, and with B3LYP-D4's vibrations. Any CCSD(T) is Psi4 1.11's DLPNO, with MP2's correction to the basis limit and ωB97M-V's solvation. The separate reactants are the cluster alone, and the etchant with its waters, each at 1 mol/L but for water, which is pure. Every method's barrier is along the path whose top is the lowest found by ωB97M-V, though it may start from a minimum beside that path, and every method's highest free energy is on that same path, which needn't be the lowest by the other methods. These calculations missed their check against measurements. ωB97M-V's barriers are 13 kJ/mol (17%) off on average for molecules in water, and order 49 of 53 clearly different pairs rightly, but its differences are about as far off as the measured ones are large. Against films' etch rates it's 27 kJ/mol (30%) off for Si, Ge and their compounds, and 44 (54%) too low for metals' oxides. It orders only 24 of 35 clear pairs of films rightly, and wrongly makes nitride faster than silica in dilute HF, and Ge slower than Si in H₂O₂."]}, {"quantity": "the path's highest free energy above the separate reactants at 25 °C, in kJ/mol", "methods_and_checks": ["Each cluster is a free molecule, whose name gives the bond that breaks after a dash, or as atoms 1 and 2 of its SMILES, and one step's rate isn't a film's etch rate. The functionals' values are def2-TZVPD single points by PySCF 2.15.1, in SMD water unless another continuum is named, on B3LYP-D4's structures, which a learned potential proposed, and with B3LYP-D4's vibrations. Any CCSD(T) is Psi4 1.11's DLPNO, with MP2's correction to the basis limit and ωB97M-V's solvation. The separate reactants are the cluster alone, and the etchant with its waters, each at 1 mol/L but for water, which is pure. Every method's barrier is along the path whose top is the lowest found by ωB97M-V, though it may start from a minimum beside that path, and every method's highest free energy is on that same path, which needn't be the lowest by the other methods. These calculations missed their check against measurements. ωB97M-V's barriers are 13 kJ/mol (17%) off on average for molecules in water, and order 49 of 53 clearly different pairs rightly, but its differences are about as far off as the measured ones are large. Against films' etch rates it's 27 kJ/mol (30%) off for Si, Ge and their compounds, and 44 (54%) too low for metals' oxides. It orders only 24 of 35 clear pairs of films rightly, and wrongly makes nitride faster than silica in dilute HF, and Ge slower than Si in H₂O₂."], "members": [{"member": "Si(NH₂)₂–NH in the ring Si(NH₂)₂NH(SiH₂NH)", "ωB97M-V": 10.9, "PBE0-D3(BJ)": 12.4, "r²SCAN-D4": 7.8, "LC-ωPBE-D3(BJ)": 8.0, "CCSD(T)": 18.1, "ωB97M-V in C-PCM": 21.0}, {"member": "Si(NH₂)₂–NH in the ring Si(NH₂)₂NH(SiH₂NH)₂", "ωB97M-V": 21.4, "PBE0-D3(BJ)": 21.8, "r²SCAN-D4": 18.6, "LC-ωPBE-D3(BJ)": 19.1, "ωB97M-V in C-PCM": 26.4}, {"member": "Si(NH₂)₂–NH in the ring Si(NH₂)₂NH(SiH₂NH)₃", "ωB97M-V": 18.5, "PBE0-D3(BJ)": 19.6, "r²SCAN-D4": 16.6, "LC-ωPBE-D3(BJ)": 14.6, "ωB97M-V in C-PCM": 31.0}], "agreement": {"margin": 4.0, "all methods": {"on_each_member's_sign": {"agree": 3, "disagree": 0}, "on_each_pair's_order": {"agree": 2, "disagree": 1}}, "PBE0-D3(BJ) against ωB97M-V": {"on_each_member's_sign": {"agree": 3, "disagree": 0}, "on_each_pair's_order": {"agree": 2, "disagree": 0, "too_close_to_tell": 1}, "mean_difference": 1.0, "mean_absolute_difference_as_percent_of_the_mean_size": 5.9, "mean_absolute_difference_in_changes_between_members_as_percent_of_their_mean_size": 10.5}, "r²SCAN-D4 against ωB97M-V": {"on_each_member's_sign": {"agree": 3, "disagree": 0}, "on_each_pair's_order": {"agree": 2, "disagree": 0, "too_close_to_tell": 1}, "mean_difference": -2.6, "mean_absolute_difference_as_percent_of_the_mean_size": 15.4, "mean_absolute_difference_in_changes_between_members_as_percent_of_their_mean_size": 11.4}, "LC-ωPBE-D3(BJ) against ωB97M-V": {"on_each_member's_sign": {"agree": 3, "disagree": 0}, "on_each_pair's_order": {"agree": 2, "disagree": 0, "too_close_to_tell": 1}, "mean_difference": -3.03, "mean_absolute_difference_as_percent_of_the_mean_size": 17.9, "mean_absolute_difference_in_changes_between_members_as_percent_of_their_mean_size": 15.2}, "ωB97M-V in C-PCM against ωB97M-V": {"on_each_member's_sign": {"agree": 3, "disagree": 0}, "on_each_pair's_order": {"agree": 2, "disagree": 0, "too_close_to_tell": 1}, "mean_difference": 9.2, "mean_absolute_difference_as_percent_of_the_mean_size": 54.3, "mean_absolute_difference_in_changes_between_members_as_percent_of_their_mean_size": 71.4}}}, {"quantity": "the free energy of the whole reaction with the neutral reagent, between separate molecules with no explicit water at 25 °C, in kJ/mol", "methods_and_checks": ["Each cluster is a free molecule, whose name gives the bond that breaks after a dash, or as atoms 1 and 2 of its SMILES, and one step's rate isn't a film's etch rate. The functionals' values are def2-TZVPD single points by PySCF 2.15.1, in SMD water unless another continuum is named, on B3LYP-D4's structures, which a learned potential proposed, and with B3LYP-D4's vibrations. Any CCSD(T) is Psi4 1.11's DLPNO, with MP2's correction to the basis limit and ωB97M-V's solvation. The separate reactants are the cluster alone, and the etchant with its waters, each at 1 mol/L but for water, which is pure.", "Against eight measured equilibria, ωB97M-V's net reactions are 28 kJ/mol (109%) too favourable for the four in which HF replaces a borate's OH, and 6 (47%) off on average for the rest.", "Against the NBS tables (Wagman et al., J. Phys. Chem. Ref. Data 11, Suppl. 2, 1982), ωB97M-V in SMD hydrates a lone HF 14 kJ/mol (43%) too weakly, and a water 4 kJ/mol (16%) too strongly, which by itself makes the side with HF too high."], "members": [{"member": "Si(NH₂)₂–NH in the ring Si(NH₂)₂NH(SiH₂NH)", "ωB97M-V": -131.6, "PBE0-D3(BJ)": -125.6, "r²SCAN-D4": -136.2, "LC-ωPBE-D3(BJ)": -127.0, "CCSD(T)": -128.3, "ωB97M-V in C-PCM": -130.6}, {"member": "Si(NH₂)₂–NH in the ring Si(NH₂)₂NH(SiH₂NH)₂", "ωB97M-V": -69.5, "PBE0-D3(BJ)": -67.0, "r²SCAN-D4": -74.3, "LC-ωPBE-D3(BJ)": -65.8, "CCSD(T)": -63.2, "ωB97M-V in C-PCM": -68.6}, {"member": "Si(NH₂)₂–NH in the ring Si(NH₂)₂NH(SiH₂NH)₃", "ωB97M-V": -56.2, "PBE0-D3(BJ)": -57.0, "r²SCAN-D4": -62.8, "LC-ωPBE-D3(BJ)": -52.8, "CCSD(T)": -51.5, "ωB97M-V in C-PCM": -56.1}], "agreement": {"margin": 4.0, "all methods": {"on_each_member's_sign": {"agree": 3, "disagree": 0}, "on_each_pair's_order": {"agree": 3, "disagree": 0}}, "PBE0-D3(BJ) against ωB97M-V": {"on_each_member's_sign": {"agree": 3, "disagree": 0}, "on_each_pair's_order": {"agree": 3, "disagree": 0}, "mean_difference": 2.57, "mean_absolute_difference_as_percent_of_the_mean_size": 3.6, "mean_absolute_difference_in_changes_between_members_as_percent_of_their_mean_size": 9.0}, "r²SCAN-D4 against ωB97M-V": {"on_each_member's_sign": {"agree": 3, "disagree": 0}, "on_each_pair's_order": {"agree": 3, "disagree": 0}, "mean_difference": -5.33, "mean_absolute_difference_as_percent_of_the_mean_size": 6.2, "mean_absolute_difference_in_changes_between_members_as_percent_of_their_mean_size": 2.7}, "LC-ωPBE-D3(BJ) against ωB97M-V": {"on_each_member's_sign": {"agree": 3, "disagree": 0}, "on_each_pair's_order": {"agree": 3, "disagree": 0}, "mean_difference": 3.9, "mean_absolute_difference_as_percent_of_the_mean_size": 4.5, "mean_absolute_difference_in_changes_between_members_as_percent_of_their_mean_size": 1.6}, "CCSD(T) against ωB97M-V": {"on_each_member's_sign": {"agree": 3, "disagree": 0}, "on_each_pair's_order": {"agree": 3, "disagree": 0}, "mean_difference": 4.77, "mean_absolute_difference_as_percent_of_the_mean_size": 5.6, "mean_absolute_difference_in_changes_between_members_as_percent_of_their_mean_size": 4.0}, "ωB97M-V in C-PCM against ωB97M-V": {"on_each_member's_sign": {"agree": 3, "disagree": 0}, "on_each_pair's_order": {"agree": 3, "disagree": 0}, "mean_difference": 0.667, "mean_absolute_difference_as_percent_of_the_mean_size": 0.8, "mean_absolute_difference_in_changes_between_members_as_percent_of_their_mean_size": 1.2}}}]}